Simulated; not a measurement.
{"material": "amorphous Mg₀.₆Al₀.₄O₁.₂ on monolayer MoS₂", "family": "amorphous insulators on monolayer channels", "design": {"channel": "MoS2", "host": "Mg", "guest": "Al", "share": 0.4, "nitrogen": 0}, "what": "one periodic stack of amorphous Mg₀.₆Al₀.₄O₁.₂ and monolayer MoS₂, with two interfaces", "formula": "Al26Mg39Mo12H8O82S24", "method": "A stack is periodic, with one perfect trigonal prismatic sheet of 12 formula units between the two faces of a film of the insulator. The film was melted and quenched alone by the learned potential PET-MAD, with every mass set to 25 u, and four hydrogens on each face, which extra anions balance (two H₂O in an oxide). Restraints kept it within 21 Å, the anions apart, and each hydrogen on an anion near its face. That potential, with D3's dispersion, laid the sheet on the film and set the stack's height. Then r²SCAN+rVV10 relaxed its atoms for up to about eight steps at Γ, and r²SCAN at one other k-point lined up the sheet and the film's middle by the potentials at their atoms. The insulator's edges are medians over 6 cells of the glass alone, which PET-MAD quenched and r²SCAN relaxed. They are from PBE0 with 1/ε∞ of exact exchange, in one snapshot of PET-MAD's zero-point and 300 K vibrations. The sheet is cut from the 2H crystal, as r²SCAN+rVV10 relaxes that. Its edges are the free sheet's in HSE06, each moved as spin–orbit coupling moves r²SCAN's. The code is our DFT code, but for the crystal, the spin–orbit shifts and the glass's ε∞, which are VASP's.", "check_against_measurements": {"summary": "This method failed its check, against 20 barriers for holes by photoemission on MoS₂ and WS₂ of one or more layers. A change of insulator was 1.31 eV off (root mean square), where 0.5 was allowed and predicting no change gives 1.28. The values were 1.0 eV off, and the worst, one each of TiO₂ and ZnO, 2.5 eV. Three changes of channel on silica were 0.95 eV off, against 0.57. Six conduction edges by internal photoemission were from 0.4 eV too low to 1.4 eV too high. These figures are from before hydrogen was tethered to the anions in the melt. The channel's gap, which the barrier for electrons subtracts, is unchecked, as are the density, the permittivity and the bonds.", "properties": {}}, "caveats": ["The barriers rest on the dipoles of the film's faces, which the potential and the assumed amount of hydrogen set, and the standard errors leave that out. The potential feels no long-range field, and nothing keeps a film unpolarised. So a stack's barriers are for the film's middle, between faces whose own can differ by 2 eV. An insulator that is grown on a sheet may meet it quite differently, and its screening of the sheet's gap isn't included.", "A stack has a gap if r²SCAN gives it over 0.3 eV at its one k-point. The others are averaged in, and the mean is unsound if they are the majority.", "By our own rule, a cell is partly crystallised if its cations' strongest Bragg peak is over half a perfect crystal's. Glassy ones have 0.15 to 0.4 of it, and some lie between.", "The hybrid's gaps of these glasses can miss those of real films by about 2 eV either way. Silica's is 9.9 eV against a measured 8.9 (Afanas'ev and Stesmans, 2000).", "The quick quench leaves defects in some films, such as molecules of water, or silicon with under four anions."], "this_stack": {"electron_barrier_ev": 2.3, "hole_barrier_ev": 2.01, "r2scan_gap_at_one_k_point_ev": 1.484}, "mean_of_all_stacks": {"electron_barrier_ev": 2.762, "hole_barrier_ev": 1.548, "percent_with_a_gap": 100.0}, "partly_crystallised": false, "strongest_bragg_peak_of_the_cations": 0.19, "closest_pair_across_without_hydrogen": {"atoms": "S–O", "angstrom": 2.86}, "hydrogens_on_no_anion": 0, "oxygens_with_two_or_more_hydrogens": 0, "quench_ps": 15.3, "structure_from_learned_potential": {"lattice_angstrom": [[11.0, 0.0, 0.0], [-5.5, 9.526, 0.0], [0.0, 0.0, 25.418]], "sites_fractional": [["Mo", 0.1632, 0.6729, 0.0641], ["S", 0.8305, 0.3393, 0.0012], ["S", 0.8302, 0.3401, 0.1235], ["Mo", 0.3319, 0.0089, 0.0641], ["S", 0.9986, 0.6738, 0.0017], ["S", 0.9946, 0.6723, 0.1243], ["Mo", 0.1638, 0.174, 0.0627], ["S", 0.8309, 0.8401, 0.0005], ["S", 0.827, 0.8389, 0.1225], ["Mo", 0.3296, 0.5059, 0.0627], ["S", 0.9975, 0.1733, 0.0011], ["S", 0.9957, 0.1721, 0.1235], ["Mo", 0.4986, 0.8414, 0.0635], ["S", 0.1635, 0.5074, 0.0021], ["S", 0.1628, 0.5049, 0.1245], ["Mo", 0.4969, 0.3398, 0.0619], ["S", 0.1658, 0.0074, 0.0026], ["S", 0.1641, 0.0084, 0.1239], ["Mo", 0.6634, 0.6724, 0.0612], ["S", 0.3298, 0.34, 0.0013], ["S", 0.3312, 0.3405, 0.1238], ["Mo", 0.8296, 0.0061, 0.0619], ["S", 0.4954, 0.6739, 0.0015], ["S", 0.4982, 0.6729, 0.1227], ["Mo", 0.6638, 0.1734, 0.0625], ["S", 0.3316, 0.8423, 0.0047], ["S", 0.3309, 0.8409, 0.1252], ["Mo", 0.8299, 0.5058, 0.0621], ["S", 0.4965, 0.1723, 0.0014], ["S", 0.4991, 0.1763, 0.1241], ["Mo", 0.9963, 0.8398, 0.0628], ["S", 0.6639, 0.5055, 0.0004], ["S", 0.6631, 0.5064, 0.1226], ["Mo", 0.9964, 0.3392, 0.0626], ["S", 0.6629, 0.0062, 0.0013], ["S", 0.6655, 0.0085, 0.1239], ["O", 0.0598, 0.7434, 0.806], ["O", 0.1783, 0.9327, 0.559], ["O", 0.8936, 0.2223, 0.7272], ["Al", 0.1806, 0.1911, 0.7014], ["O", 0.5489, 0.9442, 0.4321], ["Al", 0.5703, 0.8464, 0.2773], ["O", 0.5284, 0.3357, 0.8096], ["O", 0.7454, 0.9317, 0.7409], ["Mg", 0.4962, 0.2979, 0.489], ["O", 0.7336, 0.1741, 0.3376], ["Mg", 0.3245, 0.63, 0.6227], ["O", 0.2526, 0.2529, 0.8225], ["O", 0.6469, 0.6035, 0.3959], ["O", 0.5606, 0.79, 0.345], ["Al", 0.5998, 0.2085, 0.3462], ["O", 0.2222, 0.8055, 0.7012], ["O", 0.8433, 0.1786, 0.4511], ["Mg", 0.8808, 0.894, 0.6874], ["Mg", 0.6052, 0.5444, 0.8195], ["O", 0.0139, 0.3244, 0.6278], ["O", 0.427, 0.7949, 0.7931], ["Al", 0.4092, 0.0236, 0.2744], ["Al", 0.2077, 0.7854, 0.5643], ["Mg", 0.5983, 0.1505, 0.5849], ["Mg", 0.464, 0.9846, 0.7709], ["Al", 0.501, 0.0755, 0.4482], ["O", 0.3894, 0.6489, 0.6944], ["O", 0.3128, 0.014, 0.8029], ["Mg", 0.3455, 0.6656, 0.8518], ["O", 0.305, 0.3807, 0.3191], ["Al", 0.5329, 0.7795, 0.7414], ["Mg", 0.8856, 0.3091, 0.3827], ["O", 0.5173, 0.6613, 0.5975], ["Al", 0.2372, 0.7578, 0.2996], ["O", 0.5388, 0.5784, 0.5012], ["O", 0.7257, 0.9794, 0.253], ["O", 0.4184, 0.0998, 0.3382], ["O", 0.6043, 0.1791, 0.7385], ["Al", 0.4323, 0.7922, 0.3916], ["O", 0.7419, 0.5687, 0.2423], ["O", 0.2934, 0.8092, 0.3668], ["O", 0.0385, 0.6543, 0.3106], ["Mg", 0.0871, 0.1303, 0.8574], ["Al", 0.7062, 0.7658, 0.3643], ["Mg", 0.4611, 0.5285, 0.4323], ["O", 0.6761, 0.0438, 0.6168], ["O", 0.5974, 0.368, 0.3328], ["Mg", 0.9986, 0.9394, 0.546], ["Mg", 0.3166, 0.4404, 0.7898], ["O", 0.7175, 0.5798, 0.5723], ["Mg", 0.8829, 0.952, 0.2609], ["O", 0.5648, 0.1698, 0.2527], ["O", 0.6152, 0.2378, 0.4161], ["Mg", 0.2027, 0.4745, 0.3722], ["O", 0.7884, 0.6242, 0.8648], ["Al", 0.8044, 0.623, 0.7058], ["Mg", 0.3922, 0.274, 0.35], ["Mg", 0.1921, 0.8733, 0.8569], ["O", 0.1824, 0.1848, 0.6311], ["Al", 0.6672, 0.447, 0.3986], ["O", 0.0973, 0.6455, 0.6067], ["Mg", 0.212, 0.1897, 0.4375], ["O", 0.0727, 0.525, 0.4027], ["O", 0.3229, 0.1825, 0.7264], ["O", 0.2296, 0.5897, 0.2904], ["Mg", 0.697, 0.0861, 0.6963], ["Mg", 0.9614, 0.4462, 0.5866], ["O", 0.6938, 0.4548, 0.4731], ["O", 0.5196, 0.9197, 0.7077], ["O", 0.0272, 0.0499, 0.7304], ["Al", 0.8994, 0.597, 0.8189], ["Al", 0.0404, 0.3619, 0.696], ["Al", 0.8994, 0.0844, 0.7628], ["O", 0.7103, 0.9471, 0.521], ["O", 0.3705, 0.8182, 0.5915], ["O", 0.8736, 0.4272, 0.8246], ["O", 0.8806, 0.9223, 0.6083], ["O", 0.3564, 0.623, 0.4191], ["O", 0.8566, 0.3651, 0.2476], ["O", 0.4194, 0.3354, 0.4248], ["O", 0.5216, 0.6061, 0.7639], ["O", 0.4485, 0.5568, 0.8636], ["O", 0.2694, 0.7673, 0.89], ["Al", 0.1309, 0.2278, 0.3217], ["O", 0.4265, 0.8704, 0.2711], ["Mg", 0.2459, 0.6559, 0.7463], ["Mg", 0.6968, 0.3408, 0.7846], ["O", 0.0332, 0.7976, 0.4069], ["Mg", 0.8376, 0.0625, 0.5802], ["O", 0.2676, 0.4604, 0.5761], ["Al", 0.0529, 0.6653, 0.6736], ["O", 0.0367, 0.3147, 0.3349], ["O", 0.8638, 0.7674, 0.497], ["Mg", 0.6896, 0.3802, 0.2578], ["Mg", 0.5111, 0.5575, 0.6878], ["O", 0.3289, 0.0375, 0.4407], ["Al", 0.0041, 0.6292, 0.3803], ["O", 0.7132, 0.7013, 0.6802], ["Al", 0.4414, 0.4963, 0.5584], ["O", 0.8364, 0.4837, 0.3835], ["Mg", 0.137, 0.886, 0.7495], ["O", 0.8289, 0.8082, 0.3159], ["O", 0.0203, 0.1793, 0.5429], ["O", 0.1954, 0.7341, 0.4993], ["O", 0.1558, 0.3394, 0.4473], ["O", 0.1884, 0.3495, 0.7175], ["Al", 0.9323, 0.8671, 0.4391], ["O", 0.0657, 0.1351, 0.262], ["Mg", 0.3901, 0.9184, 0.6583], ["O", 0.1786, 0.128, 0.3626], ["Mg", 0.5589, 0.8614, 0.5724], ["O", 0.0804, 0.9614, 0.8814], ["Mg", 0.0031, 0.3639, 0.814], ["Mg", 0.2293, 0.9639, 0.3652], ["O", 0.9763, 0.7735, 0.7002], ["Mg", 0.4963, 0.232, 0.6913], ["Al", 0.1346, 0.2903, 0.5937], ["O", 0.5318, 0.6819, 0.2454], ["O", 0.9827, 0.4088, 0.5112], ["Mg", 0.1665, 0.5605, 0.4696], ["O", 0.5598, 0.1545, 0.5106], ["O", 0.0695, 0.53, 0.7073], ["Al", 0.3619, 0.1963, 0.7964], ["Mg", 0.3557, 0.5289, 0.2704], ["O", 0.4399, 0.1062, 0.6309], ["Al", 0.7263, 0.9908, 0.4546], ["Al", 0.0061, 0.2697, 0.4867], ["O", 0.225, 0.9119, 0.28], ["Mg", 0.3061, 0.1333, 0.5901], ["Al", 0.71, 0.4569, 0.6167], ["O", 0.7688, 0.5539, 0.7682], ["Mg", 0.0232, 0.4644, 0.2855], ["O", 0.4067, 0.3183, 0.5519], ["Al", 0.7123, 0.6049, 0.5046], ["Mg", 0.916, 0.7155, 0.2749], ["O", 0.7929, 0.8959, 0.4163], ["Mg", 0.1717, 0.8898, 0.4753], ["Mg", 0.719, 0.7351, 0.6058], ["O", 0.7511, 0.3466, 0.5794], ["O", 0.8554, 0.534, 0.6601], ["O", 0.5719, 0.4187, 0.6615], ["O", 0.1964, 0.5167, 0.8078], ["O", 0.0701, 0.011, 0.4714], ["Mg", 0.7491, 0.1661, 0.2612], ["O", 0.9661, 0.8619, 0.2234], ["Mg", 0.7659, 0.3251, 0.4946], ["O", 0.9494, 0.1613, 0.8248], ["H", 0.5466, 0.6911, 0.2076], ["H", 0.6779, 0.6038, 0.2466], ["H", 0.0381, 0.8911, 0.1971], ["H", 0.117, 0.0913, 0.2487], ["H", 0.2593, 0.7568, 0.9274], ["H", 0.7834, 0.6019, 0.9016], ["H", 0.991, 0.8886, 0.8941], ["H", 0.4251, 0.5039, 0.8958]]}, "structure_after_r2scan": {"lattice_angstrom": [[11.0, 0.0, 0.0], [-5.5, 9.526, 0.0], [0.0, 0.0, 25.418]], "sites_fractional": [["Mo", 0.1522, 0.7333, 0.0643], ["S", 0.8192, 0.3995, 0.0024], ["S", 0.8186, 0.4017, 0.1257], ["Mo", 0.3198, 0.0689, 0.0652], ["S", 0.9871, 0.7341, 0.0022], ["S", 0.9848, 0.7317, 0.1251], ["Mo", 0.1522, 0.2341, 0.065], ["S", 0.821, 0.9015, 0.0023], ["S", 0.8194, 0.8991, 0.1253], ["Mo", 0.3184, 0.5671, 0.0642], ["S", 0.9861, 0.2339, 0.0031], ["S", 0.9846, 0.2335, 0.1264], ["Mo", 0.4867, 0.902, 0.0647], ["S", 0.1513, 0.5663, 0.0029], ["S", 0.1518, 0.5669, 0.1261], ["Mo", 0.4858, 0.4009, 0.0636], ["S", 0.1537, 0.0689, 0.0036], ["S", 0.1516, 0.0667, 0.1264], ["Mo", 0.6531, 0.7342, 0.063], ["S", 0.3177, 0.4, 0.0028], ["S", 0.3201, 0.4015, 0.1261], ["Mo", 0.8193, 0.0669, 0.0643], ["S", 0.4849, 0.7346, 0.0026], ["S", 0.4867, 0.7343, 0.1247], ["Mo", 0.6528, 0.2343, 0.0643], ["S", 0.3195, 0.9032, 0.0043], ["S", 0.3192, 0.9008, 0.1264], ["Mo", 0.8192, 0.5668, 0.0633], ["S", 0.4856, 0.2335, 0.0028], ["S", 0.4872, 0.2364, 0.126], ["Mo", 0.9865, 0.8999, 0.0642], ["S", 0.6523, 0.5668, 0.0017], ["S", 0.6528, 0.5679, 0.1244], ["Mo", 0.9851, 0.4003, 0.0646], ["S", 0.6528, 0.0675, 0.003], ["S", 0.6537, 0.0682, 0.1261], ["O", 0.063, 0.7207, 0.809], ["O", 0.1818, 0.9232, 0.5598], ["O", 0.8926, 0.2025, 0.7273], ["Al", 0.1834, 0.1775, 0.703], ["O", 0.5501, 0.9282, 0.4305], ["Al", 0.5799, 0.8391, 0.2746], ["O", 0.5311, 0.3148, 0.814], ["O", 0.747, 0.9116, 0.7417], ["Mg", 0.4968, 0.2853, 0.4874], ["O", 0.7294, 0.1607, 0.3329], ["Mg", 0.3273, 0.6165, 0.6223], ["O", 0.2544, 0.2337, 0.8258], ["O", 0.6524, 0.5922, 0.3934], ["O", 0.5627, 0.777, 0.3421], ["Al", 0.5974, 0.194, 0.3466], ["O", 0.2247, 0.7899, 0.7028], ["O", 0.842, 0.1645, 0.4507], ["Mg", 0.8823, 0.8737, 0.6884], ["Mg", 0.6047, 0.5226, 0.8199], ["O", 0.0191, 0.3149, 0.6292], ["O", 0.4285, 0.7747, 0.7937], ["Al", 0.416, 0.0154, 0.2688], ["Al", 0.2117, 0.7764, 0.5657], ["Mg", 0.597, 0.1329, 0.5848], ["Mg", 0.4624, 0.9633, 0.7714], ["Al", 0.5024, 0.0589, 0.448], ["O", 0.3905, 0.629, 0.6942], ["O", 0.3112, 0.9952, 0.8033], ["Mg", 0.3487, 0.6479, 0.8532], ["O", 0.3069, 0.3742, 0.3195], ["Al", 0.5351, 0.7606, 0.7416], ["Mg", 0.88, 0.293, 0.3803], ["O", 0.5192, 0.648, 0.5955], ["Al", 0.2414, 0.7479, 0.2929], ["O", 0.5426, 0.5638, 0.4996], ["O", 0.7346, 0.9703, 0.2488], ["O", 0.4186, 0.089, 0.3325], ["O", 0.6027, 0.1579, 0.7403], ["Al", 0.4331, 0.7781, 0.3886], ["O", 0.7414, 0.5557, 0.2393], ["O", 0.2982, 0.7966, 0.3605], ["O", 0.0426, 0.6461, 0.3088], ["Mg", 0.0849, 0.1015, 0.8559], ["Al", 0.7089, 0.7552, 0.3625], ["Mg", 0.4679, 0.5181, 0.4304], ["O", 0.6776, 0.0288, 0.617], ["O", 0.5989, 0.3549, 0.3321], ["Mg", 0.0008, 0.9265, 0.5459], ["Mg", 0.3144, 0.4197, 0.7915], ["O", 0.7188, 0.5633, 0.5715], ["Mg", 0.8933, 0.9439, 0.2587], ["O", 0.5644, 0.1606, 0.2432], ["O", 0.6153, 0.2208, 0.4153], ["Mg", 0.1966, 0.447, 0.3817], ["O", 0.7897, 0.6078, 0.8638], ["Al", 0.8005, 0.5969, 0.7045], ["Mg", 0.3924, 0.263, 0.3486], ["Mg", 0.1961, 0.8533, 0.8588], ["O", 0.1878, 0.1772, 0.6325], ["Al", 0.6761, 0.439, 0.3962], ["O", 0.105, 0.6335, 0.608], ["Mg", 0.2088, 0.1755, 0.4355], ["O", 0.0792, 0.5202, 0.4044], ["O", 0.3306, 0.1789, 0.7286], ["O", 0.2279, 0.5851, 0.2744], ["Mg", 0.6973, 0.0672, 0.6967], ["Mg", 0.9611, 0.4336, 0.5889], ["O", 0.6974, 0.4415, 0.4705], ["O", 0.5208, 0.9003, 0.7081], ["O", 0.0307, 0.0323, 0.7313], ["Al", 0.8999, 0.5749, 0.8188], ["Al", 0.0401, 0.346, 0.6978], ["Al", 0.9001, 0.0657, 0.7629], ["O", 0.7131, 0.9336, 0.5205], ["O", 0.3746, 0.8076, 0.5919], ["O", 0.8728, 0.4053, 0.8279], ["O", 0.8824, 0.9057, 0.6086], ["O", 0.3618, 0.6103, 0.4166], ["O", 0.859, 0.3536, 0.2445], ["O", 0.4149, 0.3207, 0.424], ["O", 0.5227, 0.5865, 0.7649], ["O", 0.4464, 0.5334, 0.8643], ["O", 0.287, 0.7607, 0.8939], ["Al", 0.1332, 0.2216, 0.3195], ["O", 0.4386, 0.8657, 0.2674], ["Mg", 0.2474, 0.6361, 0.7476], ["Mg", 0.6969, 0.3176, 0.7873], ["O", 0.0354, 0.7852, 0.4051], ["Mg", 0.8385, 0.0459, 0.5807], ["O", 0.2687, 0.4474, 0.574], ["Al", 0.0557, 0.649, 0.6748], ["O", 0.039, 0.3077, 0.3351], ["O", 0.8669, 0.7526, 0.4961], ["Mg", 0.691, 0.3672, 0.2563], ["Mg", 0.5125, 0.5378, 0.6893], ["O", 0.331, 0.0195, 0.4369], ["Al", 0.0095, 0.6186, 0.3783], ["O", 0.7141, 0.6825, 0.6801], ["Al", 0.4426, 0.4839, 0.5566], ["O", 0.8416, 0.4695, 0.3792], ["Mg", 0.1342, 0.8622, 0.7519], ["O", 0.8287, 0.7977, 0.3132], ["O", 0.0209, 0.166, 0.5436], ["O", 0.1984, 0.7263, 0.5007], ["O", 0.1509, 0.3216, 0.4468], ["O", 0.185, 0.3316, 0.7212], ["Al", 0.9348, 0.853, 0.4385], ["O", 0.0655, 0.1379, 0.2581], ["Mg", 0.3923, 0.9039, 0.6594], ["O", 0.1777, 0.117, 0.3594], ["Mg", 0.5609, 0.8468, 0.5718], ["O", 0.0781, 0.9349, 0.8837], ["Mg", 0.0044, 0.344, 0.8176], ["Mg", 0.2342, 0.9506, 0.3634], ["O", 0.9743, 0.7503, 0.7026], ["Mg", 0.5006, 0.2172, 0.6929], ["Al", 0.1364, 0.2788, 0.5941], ["O", 0.5386, 0.6715, 0.244], ["O", 0.9825, 0.3944, 0.5126], ["Mg", 0.1578, 0.5497, 0.4735], ["O", 0.5578, 0.1382, 0.5102], ["O", 0.0679, 0.5133, 0.71], ["Al", 0.3642, 0.1793, 0.7985], ["Mg", 0.3621, 0.5289, 0.2737], ["O", 0.4418, 0.0925, 0.6323], ["Al", 0.7271, 0.9755, 0.4542], ["Al", 0.0039, 0.2546, 0.4874], ["O", 0.2317, 0.9009, 0.2712], ["Mg", 0.31, 0.1233, 0.5913], ["Al", 0.7114, 0.4397, 0.6154], ["O", 0.7706, 0.5284, 0.7674], ["Mg", 0.027, 0.4548, 0.2823], ["O", 0.4129, 0.3073, 0.5522], ["Al", 0.7157, 0.5901, 0.5039], ["Mg", 0.9126, 0.701, 0.2738], ["O", 0.7955, 0.8827, 0.4153], ["Mg", 0.1757, 0.8801, 0.4752], ["Mg", 0.7198, 0.7184, 0.6059], ["O", 0.7501, 0.3286, 0.5782], ["O", 0.861, 0.5178, 0.657], ["O", 0.5834, 0.4057, 0.6642], ["O", 0.1966, 0.4989, 0.8108], ["O", 0.0726, 0.9974, 0.4706], ["Mg", 0.7484, 0.1539, 0.2565], ["O", 0.9913, 0.8602, 0.2238], ["Mg", 0.766, 0.3096, 0.4955], ["O", 0.9495, 0.14, 0.8255], ["H", 0.5452, 0.6799, 0.206], ["H", 0.6754, 0.5884, 0.2439], ["H", 0.0902, 0.8934, 0.2312], ["H", 0.1231, 0.1122, 0.2375], ["H", 0.3321, 0.8002, 0.9269], ["H", 0.7827, 0.5849, 0.9005], ["H", 0.9855, 0.8563, 0.8899], ["H", 0.4134, 0.4681, 0.8932]]}, "definitions": "The barrier for holes is the channel's valence edge less the insulator's, and that for electrons is the insulator's conduction edge less the channel's. By our own rule, the glass's valence edge passes over one filled level for every 20 anions, which in oxides usually puts it 0.2 to 0.7 eV under the highest, and with nitrogen can put it further. Its conduction edge passes over up to as many empty levels that are spread over fewer than ten atoms.", "run_times": ["r²SCAN and HSE06 on the channel in our DFT code, 2 runs (3 to 12 atoms): 8 to 30 s each on 16 vCPUs (AMD EPYC, Intel Xeon).", "melt, quench and vibrations of the glass with PET-MAD, 6 runs (132 atoms): 1,480 to 3,333 s each on 4 vCPUs (AMD EPYC, Intel Xeon).", "r²SCAN relaxation of the glass in our DFT code, 6 runs (132 atoms): 103 to 296 s each on 16 vCPUs (AMD EPYC).", "levels of the glass in our DFT code, once with HSE06 and twice with dielectric-dependent PBE0, 6 runs (132 atoms): 271 to 443 s each on 16 vCPUs (AMD EPYC).", "melt and quench of the film with PET-MAD, 16 runs (155 atoms): 2,309 to 3,369 s each on 4 vCPUs (AMD EPYC).", "relaxation of the sheet on the film with PET-MAD and D3, 16 runs (191 atoms): 580 to 854 s each on 4 vCPUs (AMD EPYC).", "r²SCAN+rVV10 relaxation of the stack in our DFT code, 16 runs (191 atoms): 63 to 221 s each on 16 vCPUs (AMD EPYC, Intel Xeon)."]}